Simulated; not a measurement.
{"formula": "SrCN2", "space_group": "R-3m", "property": "relaxed structure and ground state", "method": {"name": "r²SCAN+D3", "program": "dft", "in_general": "The crystal is relaxed with density functional theory in a plane-wave PAW code, using r²SCAN+D3, with spin. That is r²SCAN, a meta-GGA functional, with the D3(BJ) correction for dispersion forces. DFT starts from a learned potential's guess (PET-MAD or PET-OMat) where that lies near the starting structure, and from the starting structure too where the guess goes far. A few collinear magnetic orders are tried wherever a moment survives, and the relaxation keeps the starting symmetry unless such an order lowers it. All this is at 0 K, for perfectly ordered crystals, without zero-point energy, spin–orbit coupling or a Hubbard U. D3 adds an attraction between pairs of atoms, whose strength goes by their elements and their numbers of neighbours. It is used with Becke–Johnson damping and without its three-body term. D4 has one, but its pair terms differ too, since they depend on charges and have other fitted numbers. In the binding between layers, chains or molecules, that difference outweighed the triples in about half of 38 crystals that we compared. For some elements the pairs' strength can change abruptly with the number of neighbours, which put steps of up to 75 meV per atom in the energies of their measured crystals as we scaled the cells. Such steps turned up with Cr, Mn, Fe, Co, Ni, Ge, Mo, Tc, Ru, Pd, In, Sn, W, Re, Tl and Pb, though seldom with some of them."}, "values": {"volume_Å3_per_atom": 17.02, "density_g_per_cm3": 3.11, "formation_energy_eV_per_atom": -1.01, "band_gap_eV": 3.58, "least_direct_gap_eV": 4.54, "magnetic_order": "none"}, "structure": {"cell": {"a": 3.952, "c": 15.096}, "sites": [["Sr", "3a", 0, 0, 0], ["C", "3b", 0, 0, 0.5], ["N", "6c", 0, 0, 0.4186]], "relaxed_in": "r²SCAN+D3", "starting_structure": "a measured one from the Crystallography Open Database", "before_relaxation": {"space_group": "R-3m", "cell": {"a": 3.973, "c": 15.028}, "sites": [["Sr", "3a", 0, 0, 0], ["C", "3b", 0, 0, 0.5], ["N", "6c", 0, 0, 0.418]]}}, "measured": ["Measured at an unlisted temperature: a = 3.973 Å and c = 15.028 Å (Liao and Dronskowski, Acta Crystallographica E, 2004; COD 2204347). The relaxed volume is 0.6% smaller. In the measured cell, the relaxed fractional coordinates put every atom within 0.01 Å of its measured place."], "notes_on_the_results": {"notes": ["Relaxed SrCN₂: space group R-3m, 4 atoms in the primitive cell, 17.02 Å³ per atom, 3.11 g/cm³", "Neighbours: Sr has 6 N at 2.62 Å [SrN₆ octahedron, angles 82 to 98°]. C has 2 N at 1.23 Å (180° apart). N has 1 C at 1.23 Å and 3 Sr at 2.62 Å. The shortest Sr–Sr distance is 3.95 Å.", "Formation energy: −1.010 eV per atom, from fcc Sr (space group Fm-3m, ferromagnetic in r²SCAN+D3, unlike the real metal; the moments lower it by about 8 meV per atom), graphite (space group P6_3/mmc) and N₂ molecules.", "Magnetism: no moments survive from a start with parallel spins.", "Band gap (r²SCAN+D3): 3.58 eV, indirect, from the zone-boundary point k = (0, 0, 1.5) to Γ. The least direct gap is 4.54 eV, at a point near k = (0.02, 0, 0.67). Here k is in the reciprocal axes of the conventional cell."]}, "run_times": {"this_calculation": ["r²SCAN+D3 single point, 2 runs (4 atoms): 4 s (196 k-points, spin-polarised) and 7 s (675 k-points) on 4 vCPUs (AMD EPYC).", "r²SCAN+D3 relaxation (4 atoms, 196 k-points, 6 steps): 4 s on 4 vCPUs (AMD EPYC).", "r²SCAN+D3 single point with band energies, 3 runs (4 atoms, 196 k-points): from 3 s (bands at 13 k-points) to 4 s (bands at 99 k-points) on 4 vCPUs (AMD EPYC), summing to 10 s.", "s-dftd3, D3 dispersion energies at several volumes (4 atoms): 1 s on 4 vCPUs (Intel Xeon).", "Together these used 1.7 vCPU-minutes."]}}